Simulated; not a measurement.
{"formula": "CsAl(NH2)4", "space_group": "P4/n", "property": "phonon spectrum", "method": {"name": "harmonic phonons by finite displacements in r²SCAN+rVV10", "program": "The DFT code for the forces and phonopy 4.13 for the interpolation, with our own scripts for the force constants and sums", "known_error": "In our tests of r²SCAN on insulators without moments, the highest optical frequency at Γ, without any longitudinal shift, was typically 1.3% from the measured one (91 crystals) and the entropy at 298 K 1.2% (62), with nine in ten within about 6 and 4%, but one soft polar mode was 30% too low."}, "notes": ["The force constants are from frozen waves at 6 distinct wavevectors, on a superlattice that is at least 10 Å across.", "The LO–TO splitting is from Born charges and ε∞ found by perturbation theory with r²SCAN.", "The sums over the modes are given whether or not the crystal survives to each temperature, and leave out anharmonicity and thermal expansion.", "An instability between the calculated wavevectors could be missed, as could a weak one to a uniform strain.", "The Debye temperature is that of a Debye spectrum with the same mean frequency, and can lie far from the usual one, which rests on the sound waves.", "The dispersion's lines are in the reciprocal axes of the conventional cell, and run from Γ up to the wave that doubles the primitive cell. A point with * is interpolated, which is least sure for the lowest branches, and can make a real mode imaginary. At ζ = 0 the longitudinal modes have their shift for that direction.", "The remaining notes are on the crystal's structure and ground state.", "The gap in r²SCAN+rVV10 is typically 20 to 30% too narrow, by our tests."], "caution": "The crystal's structure or ground state is in some doubt; see the notes after the results.", "structure": {"origin_choice": 2, "cell": {"a": 7.389, "c": 5.212}, "sites": [["Cs", "2c", 0.25, 0.25, 0.2491], ["Al", "2a", 0.25, 0.75, 0], ["N", "8g", 0.0762, 0.6698, 0.2283], ["H", "8g", 0.0345, 0.4095, 0.7959], ["H", "8g", 0.0702, 0.7283, 0.404]], "relaxed_in": "r²SCAN+rVV10", "starting_structure": "a measured one from the Crystallography Open Database"}, "values": {"has_imaginary_modes": false, "highest_frequency_cm-1": 3562, "optical_frequencies_at_gamma_cm-1": [50, 50, 50, 78, 87, 90, 90, 108, 113, 116, 116, 122, 122, 135, 135, 181, 190, 226, 259, 278, 278, 280, 280, 298, 303, 404, 427, 449, 449, 461, 461, 492, 506, 535, 566, 572, 572, 578, 578, 594, 601, 624, 636, 650, 650, 679, 679, 704, 718, 722, 722, 730, 740, 740, 744, 754, 814, 1561, 1561, 1566, 1577, 1582, 1582, 1582, 1614, 3458, 3463, 3464, 3464, 3466, 3467, 3467, 3475, 3554, 3554, 3555, 3555, 3557, 3558, 3558, 3562], "frequencies_at_zone_boundary_cm-1": {"A": [37, 37, 51, 51, 57, 57, 95, 95, 103, 103, 107, 107, 119, 119, 125, 125, 128, 128, 173, 173, 244, 244, 267, 267, 278, 278, 294, 294, 442, 442, 482, 482, 488, 488, 505, 505, 541, 541, 541, 541, 597, 597, 606, 606, 610, 610, 655, 655, 674, 674, 686, 686, 724, 724, 731, 731, 740, 740, 807, 807, 1568, 1568, 1573, 1573, 1586, 1586, 1598, 1598, 3460, 3460, 3462, 3462, 3471, 3471, 3472, 3472, 3554, 3554, 3554, 3554, 3558, 3558, 3559, 3559], "X": [40, 40, 44, 44, 57, 57, 78, 78, 91, 91, 103, 103, 112, 112, 134, 134, 147, 147, 183, 183, 242, 242, 281, 281, 289, 289, 301, 301, 411, 411, 459, 459, 469, 469, 519, 519, 531, 531, 567, 567, 584, 584, 599, 599, 624, 624, 661, 661, 676, 676, 705, 705, 735, 735, 738, 738, 751, 751, 783, 783, 1561, 1561, 1569, 1569, 1580, 1580, 1604, 1604, 3460, 3460, 3466, 3466, 3467, 3467, 3471, 3471, 3555, 3555, 3556, 3556, 3556, 3556, 3560, 3560], "Z": [40, 46, 46, 54, 55, 55, 94, 94, 95, 95, 105, 114, 116, 116, 119, 120, 120, 143, 180, 182, 241, 247, 269, 270, 270, 280, 280, 286, 434, 458, 458, 465, 498, 498, 509, 516, 524, 538, 574, 574, 576, 576, 579, 600, 620, 658, 658, 664, 670, 670, 694, 704, 710, 713, 713, 724, 724, 745, 791, 842, 1565, 1567, 1567, 1578, 1578, 1590, 1601, 1602, 3459, 3463, 3464, 3464, 3466, 3468, 3468, 3477, 3554, 3554, 3554, 3554, 3558, 3559, 3559, 3559], "R": [41, 41, 48, 48, 58, 58, 92, 92, 103, 103, 111, 111, 113, 113, 121, 121, 130, 130, 177, 177, 244, 244, 267, 267, 280, 280, 289, 289, 444, 444, 478, 478, 485, 485, 511, 511, 527, 527, 562, 562, 580, 580, 606, 606, 624, 624, 663, 663, 672, 672, 700, 700, 705, 705, 726, 726, 738, 738, 812, 812, 1566, 1566, 1573, 1573, 1585, 1585, 1600, 1600, 3460, 3460, 3466, 3466, 3467, 3467, 3472, 3472, 3555, 3555, 3556, 3556, 3557, 3557, 3557, 3557], "M": [50, 50, 54, 54, 62, 62, 74, 74, 76, 76, 103, 103, 121, 121, 135, 135, 145, 145, 177, 177, 246, 246, 277, 277, 292, 292, 301, 301, 410, 410, 459, 459, 482, 482, 520, 520, 529, 529, 552, 552, 578, 578, 608, 608, 614, 614, 654, 654, 674, 674, 699, 699, 741, 741, 741, 741, 764, 764, 778, 778, 1561, 1561, 1564, 1564, 1588, 1588, 1602, 1602, 3460, 3460, 3462, 3462, 3470, 3470, 3471, 3471, 3554, 3554, 3555, 3555, 3558, 3558, 3560, 3560]}, "dispersion_cm-1": {"(ζ, 0, 0)": {"ζ = 0": [0, 0, 0, 50, 50, 51, 78, 87, 90, 102, 108, 113, 116, 116, 122, 135, 135, 167, 181, 190, 226, 259, 278, 278, 280, 298, 301, 303, 404, 427, 449, 461, 461, 477, 492, 506, 535, 566, 572, 578, 578, 583, 594, 601, 624, 636, 650, 665, 679, 679, 705, 718, 722, 730, 740, 740, 744, 747, 754, 814, 1561, 1565, 1566, 1577, 1582, 1582, 1582, 1614, 3458, 3463, 3464, 3464, 3466, 3467, 3468, 3475, 3554, 3554, 3555, 3557, 3558, 3558, 3560, 3562], "ζ = 1/4*": [24, 24, 39, 49, 50, 54, 78, 83, 90, 98, 100, 111, 112, 117, 128, 135, 138, 161, 181, 187, 231, 254, 280, 281, 282, 297, 299, 303, 406, 420, 454, 460, 465, 472, 503, 512, 530, 555, 569, 574, 580, 584, 595, 602, 621, 631, 654, 669, 672, 679, 704, 711, 728, 733, 739, 743, 747, 749, 762, 805, 1561, 1564, 1566, 1573, 1578, 1582, 1594, 1612, 3458, 3461, 3464, 3465, 3467, 3468, 3468, 3474, 3554, 3554, 3555, 3556, 3557, 3558, 3560, 3561], "ζ = 1/2": [40, 40, 44, 44, 57, 57, 78, 78, 91, 91, 103, 103, 112, 112, 134, 134, 147, 147, 183, 183, 242, 242, 281, 281, 289, 289, 301, 301, 411, 411, 459, 459, 469, 469, 519, 519, 531, 531, 567, 567, 584, 584, 599, 599, 624, 624, 661, 661, 676, 676, 705, 705, 735, 735, 738, 738, 751, 751, 783, 783, 1561, 1561, 1569, 1569, 1580, 1580, 1604, 1604, 3460, 3460, 3466, 3466, 3467, 3467, 3471, 3471, 3555, 3555, 3556, 3556, 3556, 3556, 3560, 3560]}, "(ζ, ζ, 0)": {"ζ = 0": [0, 0, 0, 50, 50, 51, 78, 87, 90, 102, 108, 113, 116, 116, 122, 135, 135, 167, 181, 190, 226, 259, 278, 278, 280, 298, 301, 303, 404, 427, 449, 461, 461, 477, 492, 506, 535, 566, 572, 578, 578, 583, 594, 601, 624, 636, 650, 665, 679, 679, 705, 718, 722, 730, 740, 740, 744, 747, 754, 814, 1561, 1565, 1566, 1577, 1582, 1582, 1582, 1614, 3458, 3463, 3464, 3464, 3466, 3467, 3468, 3475, 3554, 3554, 3555, 3557, 3558, 3558, 3560, 3562], "ζ = 1/4*": [30, 33, 50, 50, 51, 55, 77, 79, 88, 94, 98, 107, 115, 122, 131, 135, 142, 151, 181, 184, 235, 251, 279, 280, 285, 295, 300, 302, 407, 417, 460, 461, 469, 473, 506, 515, 530, 545, 567, 571, 578, 580, 597, 605, 619, 627, 657, 666, 668, 677, 703, 706, 734, 735, 740, 741, 752, 753, 769, 798, 1561, 1563, 1565, 1569, 1581, 1585, 1596, 1609, 3459, 3461, 3463, 3466, 3467, 3468, 3469, 3473, 3554, 3554, 3556, 3556, 3556, 3558, 3560, 3561], "ζ = 1/2": [50, 50, 54, 54, 62, 62, 74, 74, 76, 76, 103, 103, 121, 121, 135, 135, 145, 145, 177, 177, 246, 246, 277, 277, 292, 292, 301, 301, 410, 410, 459, 459, 482, 482, 520, 520, 529, 529, 552, 552, 578, 578, 608, 608, 614, 614, 654, 654, 674, 674, 699, 699, 741, 741, 741, 741, 764, 764, 778, 778, 1561, 1561, 1564, 1564, 1588, 1588, 1602, 1602, 3460, 3460, 3462, 3462, 3470, 3470, 3471, 3471, 3554, 3554, 3555, 3555, 3558, 3558, 3560, 3560]}, "(0, 0, ζ)": {"ζ = 0": [0, 0, 0, 50, 50, 51, 87, 88, 90, 90, 108, 113, 116, 116, 122, 122, 135, 135, 181, 205, 226, 259, 278, 278, 280, 280, 298, 307, 404, 427, 449, 449, 461, 461, 492, 534, 535, 566, 572, 572, 578, 578, 594, 601, 629, 636, 650, 650, 679, 679, 705, 722, 722, 725, 730, 740, 740, 744, 754, 850, 1561, 1561, 1569, 1577, 1582, 1582, 1582, 1614, 3458, 3464, 3464, 3464, 3466, 3467, 3467, 3475, 3554, 3554, 3555, 3555, 3558, 3558, 3559, 3562], "ζ = 1/4*": [33, 33, 42, 49, 52, 52, 90, 90, 96, 96, 106, 106, 115, 118, 118, 127, 130, 130, 179, 195, 236, 254, 269, 269, 282, 285, 285, 295, 419, 446, 451, 451, 482, 482, 498, 527, 528, 556, 572, 572, 577, 577, 586, 601, 621, 652, 652, 654, 676, 676, 705, 705, 711, 717, 717, 733, 733, 755, 777, 845, 1564, 1564, 1568, 1577, 1580, 1580, 1594, 1610, 3458, 3463, 3464, 3464, 3466, 3467, 3467, 3476, 3554, 3554, 3555, 3555, 3558, 3558, 3559, 3560], "ζ = 1/2": [40, 46, 46, 54, 55, 55, 94, 94, 95, 95, 105, 114, 116, 116, 119, 120, 120, 143, 180, 182, 241, 247, 269, 270, 270, 280, 280, 286, 434, 458, 458, 465, 498, 498, 509, 516, 524, 538, 574, 574, 576, 576, 579, 600, 620, 658, 658, 664, 670, 670, 694, 704, 710, 713, 713, 724, 724, 745, 791, 842, 1565, 1567, 1567, 1578, 1578, 1590, 1601, 1602, 3459, 3463, 3464, 3464, 3466, 3468, 3468, 3477, 3554, 3554, 3554, 3554, 3558, 3559, 3559, 3559]}}, "density_of_states": {"bin_width_cm-1": 200, "percent_of_modes": [24, 10, 17, 20, 1, 0, 0, 8, 1, 0, 0, 0, 0, 0, 0, 0, 0, 19]}, "mean_frequency_cm-1": 1103, "mean_frequency_by_element_cm-1": {"Cs": 56, "Al": 426, "N": 477, "H": 1631}, "debye_temperature_of_the_mean_frequency_K": 2116, "widest_gap_cm-1": 1844, "branch_groups": [{"branches": 6, "range_cm-1": [0, 62], "kinetic_energy_percent": {"Cs": 86}}, {"branches": 14, "range_cm-1": [74, 205], "kinetic_energy_percent": {"N": 76, "Al": 12}}, {"branches": 8, "range_cm-1": [226, 307], "kinetic_energy_percent": {"N": 58, "H": 26, "Al": 16}}, {"branches": 22, "range_cm-1": [404, 680], "kinetic_energy_percent": {"H": 75, "N": 20}}, {"branches": 10, "range_cm-1": [686, 850], "kinetic_energy_percent": {"H": 63, "N": 20, "Al": 17}}, {"branches": 8, "range_cm-1": [1561, 1614], "kinetic_energy_percent": {"H": 91}}, {"branches": 8, "range_cm-1": [3458, 3477], "kinetic_energy_percent": {"H": 96}}, {"branches": 8, "range_cm-1": [3553, 3562], "kinetic_energy_percent": {"H": 92}}], "zero_point_energy_meV_per_atom": 205.1, "vibrational_free_energy_meV_per_atom": {"50 K": 205, "100 K": 203, "200 K": 194, "298 K": 181, "600 K": 116, "1000 K": -11}, "vibrational_entropy_J_per_K_mol_atoms": {"50 K": 2.1, "100 K": 5.3, "200 K": 10.6, "298 K": 15.1, "600 K": 25.6, "1000 K": 35.0}, "isochoric_heat_capacity_J_per_K_mol_atoms": {"50 K": 3.3, "100 K": 5.9, "200 K": 9.9, "298 K": 12.8, "600 K": 17.0, "1000 K": 19.5}, "isochoric_specific_heat_at_298_K_J_per_g_K": 0.798, "mean_on_site_force_constant_N_per_m": {"Cs": 35, "Al": 411, "N": 609, "H": 261}, "rms_displacement_along_one_axis_at_298_K_Å": {"Cs": 0.158, "Al": 0.123, "N": 0.166, "H": 0.205}, "rms_displacement_along_one_axis_at_0_K_Å": {"Cs": 0.051, "Al": 0.056, "N": 0.081, "H": 0.151}, "rms_displacement_by_axis_at_298_K_Å": {"Cs": {"c": 0.176, "perpendicular to c": 0.149}, "Al": {"c": 0.127, "perpendicular to c": 0.121}, "N": {"c": 0.153, "perpendicular to c": 0.172}, "H": {"c": 0.195, "perpendicular to c": 0.21}}}, "ground_state": {"method": "r²SCAN+rVV10", "program": "dft", "energy_above_hull_meV_per_atom": 0, "magnetic_order": "none"}, "notes_on_the_results": {"notes": ["The optical frequencies at Γ are without the shift of the longitudinal modes, which takes none above the highest.", "The zone's boundary is listed only where a wave doubles the cell. The softest mode there has 93% of its kinetic energy on Cs, and moves the atoms mostly along c. Cs moves furthest.", "The remaining notes are on the crystal's structure and ground state.", "Its volume ends 7% smaller than in the measured structure from which it began, which is beyond the usual error."]}, "run_times": {"this_property": ["r²SCAN+rVV10 single point (28 atoms, 64 k-points): 9 s on 4 vCPUs (AMD EPYC).", "r²SCAN+rVV10 single point, 100 runs: from 4 s (28 atoms, 64 k-points) to 33 s (56 atoms, 32 k-points) on 16 vCPUs, summing to 23 min.", "r²SCAN DFPT permittivity and Born charges with their ground state (28 atoms, 45 k-points, further k-points of its own for the field's response): 7 s on 16 vCPUs (AMD EPYC).", "phonopy, phonon spectrum and thermal properties from given force constants (28 atoms): 6 s on 4 vCPUs (AMD EPYC).", "phonopy, phonon density of states from given force constants (28 atoms): 3 s on 4 vCPUs (AMD EPYC).", "phonopy, phonon dispersion from given force constants (28 atoms): 2 s on 4 vCPUs (AMD EPYC).", "Together these used 6.1 vCPU-hours."]}}